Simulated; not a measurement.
{"formula": "Pb5Cu2Cl12", "space_group": "C2/m", "property": "relaxed structure and formation energy", "method": {"name": "r²SCAN+rVV10", "program": "dft"}, "notes": ["A learned potential took the relaxation's first steps, and DFT finished it. No distortion of lower symmetry was looked for, except any that an order of spins or orbitals brings, so the crystal may be unstable against one.", "The values with spin–orbit coupling rest on a further run, with no atom moved. All the others leave it out. In our tests on four compounds of Pb, formation energies lay 0.12 eV per atom below measured enthalpies on average without the coupling, and 0.03 below with it.", "The hull is built from a list of measured and predicted phases of these elements, in the same method. Most of those were relaxed by a learned potential and then loosely by DFT, which in a few left the potential's cell as it was.", "In our tests the cohesive energies of 22 transition metals missed by 0.4 eV per atom on average, and a compound carries its elements' errors in proportion.", "Without spin–orbit coupling, which lowers free atoms of Tl, Pb, Bi and Po, the cohesive energy is too high.", "A label such as Pb1 counts that element's sites, in the structure's order.", "The formation energy is relative to fcc Pb, fcc Cu and Cl₂ molecules.", "Our list of phases has no other structure of this formula, so none was compared.", "r²SCAN binds monovalent Cu in halides too weakly against divalent Cu and the metal, by 0.3 to 0.5 eV for each Cu atom in our tests against measurement. So it makes the real CuCl, CuBr and CuI unstable, and halides with less Cu too stable.", "r²SCAN+rVV10 puts Cu's and Ag's filled d levels too high, so such a compound's gap is typically 1 to 2 eV too narrow, and can close.", "With spin–orbit coupling a gap in r²SCAN+rVV10 is usually too narrow, so it needn't be nearer the real one than the gap without."], "structure": {"cell": {"a": 15.402, "b": 7.526, "c": 9.338, "beta": 107.87}, "sites": [["Pb", "2a", 0, 0, 0], ["Pb", "4i", 0.3121, 0, 0.6563], ["Pb", "4i", 0.3186, 0, 0.1603], ["Cu", "4h", 0, 0.179, 0.5], ["Cl", "4i", 0.0064, 0, 0.7078], ["Cl", "4i", 0.4963, 0, 0.7545], ["Cl", "8j", 0.1514, 0.2685, 0.5724], ["Cl", "8j", 0.1564, 0.2517, 0.0799]], "relaxed_in": "r²SCAN+rVV10", "before_relaxation": {"source": "a calculated one from the Alexandria database", "space_group": "C2/m", "cell": {"a": 15.562, "b": 7.765, "c": 9.489, "beta": 108.09}, "sites": [["Pb", "2a", 0, 0, 0], ["Pb", "4i", 0.3155, 0, 0.6576], ["Pb", "4i", 0.3175, 0, 0.1631], ["Cu", "4h", 0, 0.1722, 0.5], ["Cl", "4i", 0.0067, 0, 0.7082], ["Cl", "4i", 0.4969, 0, 0.767], ["Cl", "8j", 0.1496, 0.2728, 0.5708], ["Cl", "8j", 0.1583, 0.2487, 0.0829]]}}, "values": {"formation_energy_eV_per_atom": -1.216, "energy_above_hull_meV_per_atom": 74, "cohesive_energy_eV_per_atom": 3.3, "band_gap_eV": 1.69, "gap_is_direct": false, "least_direct_gap_eV": 1.73, "density_g_per_cm3": 5.12, "volume_Å3_per_atom": 27.11, "magnetic_order": "none", "formation_energy_with_spin_orbit_eV_per_atom": -1.134, "band_gap_with_spin_orbit_eV": 0.97, "least_direct_gap_with_spin_orbit_eV": 1.08, "dimensions_of_bonding": 3, "is_polar": false, "nearest_neighbours_Å": {"Cu–Cl": 2.32, "Pb–Cl": 2.7}, "neighbours": {"Pb1": "6 Cl (2 at 2.76 and 4 at 2.97 Å) [PbCl₆ octahedron, angles 79 to 101°]", "Pb2 and Pb3": "7 Cl at 2.70 to 3.10 Å", "Cu": "4 Cl (2 at 2.32 and 2 at 2.34 Å) and 1 Cu at 2.69 Å [CuCl₄, with angles of 98, 101, 110 and 146°]", "Cl1": "2 Cu at 2.34 Å (70° apart) and 1 Pb at 2.76 Å", "Cl2": "2 Pb at 2.70 and 2.71 Å (177° apart)", "Cl3": "1 Cu at 2.32 Å and 3 Pb (1 at 2.94, 1 at 2.96 and 1 at 3.10 Å)", "Cl4": "4 Pb at 2.97 to 3.04 Å"}, "lowest_mixture_of_other_formulas": [{"formula": "PbCl2", "space_group": "Pnma", "share_of_atoms": 0.789, "formation_energy_eV_per_atom": -1.464, "structure_is_from": "the Materials Project"}, {"formula": "Cu3Cl4", "space_group": "I-42m", "share_of_atoms": 0.184, "formation_energy_eV_per_atom": -0.725, "structure_is_from": "OQMD"}, {"formula": "Cu", "share_of_atoms": 0.026}], "energy_above_that_mixture_meV_per_atom": 74}, "notes_on_the_results": {"notes": ["Through its 6 Cl, Pb1 shares edges with 2 Pb, and corners with 8 Pb (Pb–Cl–Pb 119 to 121°) and 4 Cu. Through its 7 Cl, Pb2 shares edges with 6 Pb, and corners with 3 Pb and 4 Cu. Through its 7 Cl, Pb3 shares edges with 7 Pb, and corners with 3 Pb and 2 Cu. Through its 4 Cl, Cu shares an edge with 1 Cu, and corners with 8 Pb.", "No moments survive from a start with parallel spins.", "The band gap is indirect, from the zone-boundary point k = (0, 0, 0.5) to the zone-boundary point k = (0.5, 0.5, 0). The least direct gap lies at the zone-boundary point k = (1, 0, −0.5). Here k is in the reciprocal axes of the conventional cell."], "on_the_method": {"known_error": "On compounds with a large volume per atom in our tests, it missed measured formation enthalpies by 0.06 eV per atom and volumes by 1.7% on average. Its competing phases and elements may have used any of our builds. Put on one zero, their energies agreed within 0.13 meV per atom in nine of ten, but about one magnetic run in fifty ended in another state."}}, "run_times": {"relaxation_and_ground_state": ["The learned potential PET-MAD, first guess at the structure, which DFT may not use (19 atoms): 10 s on 4 vCPUs (Intel Xeon).", "r²SCAN+rVV10 single point (19 atoms, 3×3×3 k-mesh, spin-polarised): 11 s on 16 vCPUs (Intel Xeon).", "r²SCAN+rVV10 single point (19 atoms, 15 k-points): 14 s on 4 vCPUs (Intel Xeon).", "r²SCAN+rVV10 relaxation, 2 runs (19 atoms): 7 s (96 k-points, 2 steps) and 18 s (3×3×3 k-mesh, 7 steps) on 16 vCPUs.", "r²SCAN+rVV10 single point with band energies, 3 runs (19 atoms, 3×3×3 k-mesh): from 8 s (bands at 66 k-points) to 14 s (bands at 17 k-points) on 16 vCPUs, summing to 31 s.", "r²SCAN+rVV10+SOC single point with band energies, 2 runs (19 atoms, 15 k-points): 20 s (bands at 10 k-points) and 27 s (with a search for the band edges over many further k-points) on 16 vCPUs (Intel Xeon).", "Together these used 32 vCPU-minutes."]}}